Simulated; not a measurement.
{"formula": "Ba2CoCl6", "space_group": "P2_1/c", "property": "magnetic ordering temperature, exchange couplings and magnons", "method": {"name": "r²SCAN+U+rVV10 (U = 2.3 eV on Co) fit to collinear orders' energies, with a classical Monte Carlo", "program": "The DFT code and UppASD 6.0.2", "known_error": "On oxides and fluorides with a U it was mostly too low, and came within a quarter of the measured ordering temperature for 7 of 9 in our first test but only 1 of 11 in a second, where it gave 0.1 to 2 times the measured one, and it was far too high for a ferromagnetic iodide."}, "notes": ["These values belong to the calculated collinear order, which may well not be the real one, and another order would have others.", "The couplings are from the energies of collinear orders, with the relaxed crystal held. 11 runs were made, in cells of up to 72 atoms. The k-meshes have 6 to 12 points.", "The Curie–Weiss temperature is much rougher than an ordering temperature, and can have the wrong sign where couplings compete.", "With the same couplings, quantum spins S would have mean-field and Curie–Weiss temperatures (S + 1)/S times as large as these classical ones.", "With a U the couplings and magnons may still be too strong. Classical spins order too low, which can hide that in the temperature.", "The remaining notes are on the crystal's structure and ground state.", "In our tests on five chlorides and bromides, the gap in r²SCAN with a U was up to 1.5 eV too narrow.", "r²SCAN+U+rVV10 can choose the wrong magnetic order, or give one to a crystal that really has none."], "caution": "Some of these results are doubtful; see the notes after them.", "structure": {"cell": {"a": 9.058, "b": 8.08, "c": 15.588, "beta": 125.18}, "sites": [["Ba", "4e", 0.0257, 0.2204, 0.4055], ["Ba", "4e", 0.4332, 0.1061, 0.2961], ["Co", "4e", 0.2996, 0.6425, 0.4317], ["Cl", "4e", 0.0102, 0.0783, 0.2055], ["Cl", "4e", 0.2113, 0.1032, 0.6357], ["Cl", "4e", 0.249, 0.5679, 0.5701], ["Cl", "4e", 0.286, 0.5735, 0.961], ["Cl", "4e", 0.3634, 0.7304, 0.3034], ["Cl", "4e", 0.3695, 0.149, 0.9253]], "relaxed_in": "r²SCAN+U+rVV10 (U = 2.3 eV on Co)", "starting_structure": "a measured one from the Crystallography Open Database"}, "values": {"neel_temperature_K": null}, "ground_state": {"method": "r²SCAN+U+rVV10", "program": "dft", "energy_above_hull_meV_per_atom": 8, "magnetic_order": "antiferromagnetic", "kind_of_order_is_decided_in_this_method": false}, "notes_on_the_results": {"notes": ["The fit is too poor for any of the figures below to be given as a value. Such a misfit comes from couplings of more than two spins, from orbitals that are filled differently in different orders, or from longer couplings than could be fitted.", "They are fitted to E = −Σ J e·e over pairs of unit vectors, so a positive J favours parallel spins. There are 4 couplings, out to 7.3 Å, which take in those of longer bonds. Of the couplings, 3 are too small to tell from none, and taken as none. The fit misses the energies by 0.10 meV per spin, where those energies span 0.30 meV per spin. The spins are Co 3.0 μB, by the orders' net moments.", "The chief couplings in meV, each with the first atom's number of such neighbours: Co–Co +0.08 (1 at 3.76 Å).", "All of one atom's couplings add up to: Co +0.08 meV.", "In the model this order is stable against every small turn, so no spiral, canting or other order lies lower.", "In a classical Monte Carlo (UppASD) it is disordered even at a twenty-fifth of the 0.31 K of mean field, so no ordering temperature or magnons are given. Its couplings of over a twentieth of the strongest join the spins only into small groups. The Curie–Weiss temperature is +0.31 K for these classical spins.", "The remaining notes are on the crystal's structure and ground state.", "The magnetic order is undecided, since the lowest states are too close to rank with confidence."]}, "run_times": {"this_property": ["r²SCAN+U+rVV10 single point, 11 runs (spin-polarised): from 16 s (36 atoms, 12 k-points) to 48 s (72 atoms, 9 k-points) on 16 vCPUs (AMD EPYC), summing to 6.0 min.", "UppASD, classical Heisenberg Monte Carlo temperature scan with the model's ground state and spin waves (4 spins and 2 couplings per cell, supercells of some thousands of spins): 7 s on 16 vCPUs (AMD EPYC).", "Together these used 97 vCPU-minutes."]}}